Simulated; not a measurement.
{"formula": "K2AcBiS4", "space_group": "P2/m", "property": "refractive index and optical absorption", "method": {"name": "r²SCAN+rVV10 by independent particles, moved to HSE06's gap, without excitons, local fields, phonons or spin–orbit coupling", "program": "dft", "known_error": "In our tests on 54 crystals with direct gaps over 1.2 eV, it missed the refractive index measured below the gap by 3% on average, while Abbe numbers were about a quarter too high, and absorption near the edge was often only half the measured."}, "notes": ["If p, d or f levels of Bi form a band edge, spin–orbit coupling mixes them, which can shrink the spread between polarisations.", "The onsets share the error of HSE06's gap. In our tests on 56 compounds of Tl, Pb or Bi, HSE06 without spin–orbit coupling missed the measured gap by 0.5 eV on average, and was usually too wide.", "Coordinates of k are in the reciprocal axes of the conventional cell.", "The remaining notes are on the crystal's structure and ground state.", "Without spin–orbit coupling, the gap in r²SCAN+rVV10 of a compound of Pb, Bi or Po can be far wider than the real one, as it is in PbTe and Bi₂Te₃.", "With spin–orbit coupling a gap in r²SCAN+rVV10 is usually too narrow, so it needn't be nearer the real one than the gap without."], "caution": "Some of these results are doubtful; see the notes after them.", "structure": {"cell": {"a": 7.362, "b": 4.267, "c": 7.721, "beta": 108.59}, "sites": [["K", "1a", 0, 0, 0], ["K", "1e", 0.5, 0.5, 0], ["Bi", "1f", 0, 0.5, 0.5], ["Ac", "1g", 0.5, 0, 0.5], ["S", "2m", 0.2282, 0, 0.7145], ["S", "2n", 0.2496, 0.5, 0.2815]], "relaxed_in": "r²SCAN+rVV10", "starting_structure": "a calculated one from the Alexandria database"}, "values": {"refractive_index_at_long_wavelengths": 2.4, "electronic_permittivity": 5.75, "refractive_index_at_589_nm": 2.58, "refractive_index_at_589_nm_by_polarisation": {"perpendicular to the ab plane": 2.43, "along a": 2.61, "along b": 2.7}, "birefringence_at_long_wavelengths": 0.191, "birefringence_at_589_nm": 0.266, "abbe_number": 9.6, "onset_of_direct_absorption_at_1_per_μm_eV": 2.99, "onset_above_band_gap_eV": 0.3, "onset_of_direct_absorption_at_10_per_μm_eV": 3.5, "direct_absorption_at_589_nm_per_μm": 0, "efficiency_of_an_ideal_solar_cell_0.5_μm_thick_by_direct_absorption_percent": 4.4}, "ground_state": {"method": "r²SCAN+rVV10", "program": "dft", "energy_above_hull_meV_per_atom": 8, "magnetic_order": "none"}, "notes_on_the_results": {"notes": ["Every transition is moved up by 0.39 eV, which makes the least direct gap 2.87 eV, as in HSE06. The band gap in HSE06 is 2.69 eV, and without phonons nothing is absorbed between the two.", "The transition across r²SCAN+rVV10's least direct gap, at the zone-boundary point k = (0.5, 0, 0), is allowed: its Kane energy 2|p|²/m is 1.11 eV, as a mean over polarisations.", "Some polarisation reaches 1 per μm at 2.89 eV, and at 3.24 eV all of them do, a spread of 0.35 eV. The first polarisation lies perpendicular to the bc plane and the last at 19° from c, 73° apart.", "Up to 10 eV, the mean ε₂, smoothed by 0.1 eV, has peaks of 13 at 4.7 eV and 5.7 at 7.8 eV.", "Sunlight (AM1.5G) offers 4.1 mA/cm² above the band gap of 2.69 eV, of which a film 500 nm thick on a mirror, with no reflection at its front, absorbs 2.0 by direct transitions. With only the radiative loss of a perfect absorber with that gap, a film's efficiency would be 4.4%.", "Spin–orbit coupling, which is left out, narrows the least direct gap by 0.48 eV, and may move the onsets by as much. The Abbe number would be lower, with the edge so near to blue light. A solar cell's efficiency could be far from this one."]}, "run_times": {"this_property": ["HSE06 single point with band energies (8 atoms, 48 k-points, bands at 7 k-points): 38 s on 16 vCPUs (Intel Xeon).", "r²SCAN+rVV10 single point with independent-particle optics, 2 runs (8 atoms, 80 k-points): 62 s (1 k-point for the optics, 28 empty bands) and 12 min (54 empty bands, k·p interpolation between the k-points) on 4 vCPUs (Intel Xeon).", "Together these used 61 vCPU-minutes."]}}